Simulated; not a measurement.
{"formula": "La5PdSe8", "space_group": "I-4", "property": "magnetic ground state among collinear orders", "method": {"name": "r²SCAN+rVV10", "program": "dft", "known_error": "On insulators without a U in our tests, it told rightly whether a magnet has a net moment or is an antiferromagnet in 124 of 135, missed measured ordered moments by 0.4 μB on average, and gave an order to 9 of 22 that really have none. Its competing phases and elements may have used any of our builds. Put on one zero, their energies agreed within 0.13 meV per atom in nine of ten, but about one magnetic run in fifty ended in another state."}, "notes": ["The moments are spins alone, and a site's is that within a sphere whose radius is about 0.4 of its atom's shortest bond.", "A label such as Se1 counts that element's sites, in the structure's order.", "Without a U, the gap in r²SCAN+rVV10 of a compound with moments on an open d shell can be several times too narrow."], "caution": "Some of these results are doubtful; see the notes after them.", "structure": {"cell": {"a": 8.901, "c": 9.193}, "sites": [["La", "2a", 0, 0, 0], ["La", "8g", 0.1308, 0.2517, 0.614], ["Pd", "2c", 0, 0.5, 0.25], ["Se", "8g", 0.0602, 0.1955, 0.289], ["Se", "8g", 0.0815, 0.3174, 0.9288]], "relaxed_in": "r²SCAN+rVV10", "starting_structure": "a calculated one from the Alexandria database"}, "values": {"magnetic_order": "antiferromagnetic", "kind_of_order_is_decided_in_this_method": true, "net_moment_μB_per_formula_unit": 0.0, "site_moments_μB": {"Pd": [0.54, -0.54], "Se1": [0.03, -0.03]}, "list_of_orders": [{"order": "the ground state's order (spins opposed in half of the Pd–Pd pairs at 7.79 Å)", "energy_meV_per_magnetic_atom": -33}, {"order": "parallel spins", "energy_meV_per_magnetic_atom": 0}, {"order": "spins opposed in all of the Pd–Pd pairs at 7.79 Å", "energy_meV_per_magnetic_atom": 0.1}, {"order": "no moments", "energy_meV_per_magnetic_atom": 123}]}, "ground_state": {"method": "r²SCAN+rVV10", "program": "dft", "energy_above_hull_meV_per_atom": 88}, "notes_on_the_results": {"notes": ["By their coarse meshes of k-points, the list's energies can be several meV off.", "Spins are opposed in half of the Pd–Pd pairs at 7.79 Å and in all at 8.90 Å. The spins form alternating (110) layers, 6.3 Å apart. With its spins parallel, the net moment is 1.00 μB per formula unit, which counts the spin outside the spheres too.", "This is the lowest state found from four collinear starts. The list's distances and energies, per Pd, are from rougher runs with fewer k-points, on the structure relaxed from parallel spins. With the full k-points, and relaxed only where that promised a gain, this state lies 35 meV per Pd below parallel spins. Relaxing this order promised next to no gain, so its structure is the one to which the parallel start relaxed. In the list, the state at +123 is a metal."]}}